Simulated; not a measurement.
{"formula": "ZnCr2O4", "space_group": "Fd-3m", "property": "the optical frequencies, with the atoms that move in each", "method": {"name": "lattice dynamics at Γ, starting from the crystal as relaxed in SCAN", "program": "VASP 6.6.1", "run_in": "SCAN", "as_run": ["VASP calculated the vibrations at Γ from displacements in SCAN, for the relaxed crystal, in its magnetic order and averaged over that order's domains."], "in_general": "The harmonic frequencies at the zone centre of the primitive cell are calculated in the ground state's own method and magnetic order, for a metal or an insulator. They leave out the longitudinal shift, anharmonicity and the rest of the zone, so they can't show that a crystal is stable. Against 15 or more crystals' measurements, r²SCAN's and HSE06's highest frequency was typically 2 or 3% off, more if soft. Our DFT code gives the force constants, or VASP the forces on displaced atoms, from which our own scripts take them. The scripts impose the crystal's symmetry and the acoustic sum rule, and find the modes."}, "notes": ["VASP calculated the vibrations at Γ from displacements in SCAN, for the relaxed crystal, in its magnetic order and averaged over that order's domains."], "values": {"lowest_optical_vibration_at_Γ_in_cm⁻¹": 183, "highest_vibration_at_Γ_without_the_longitudinal_shift_in_cm⁻¹": 698}, "structure": {"origin_choice": 2, "cell": {"a": 8.304}, "sites": [["Zn", "8a", 0.125, 0.125, 0.125], ["Cr", "16d", 0.5, 0.5, 0.5], ["O", "32e", 0.2612, 0.2612, 0.2612]], "relaxed_in": "SCAN", "starting_structure": "a measured one from the Crystallography Open Database"}, "notes_on_the_results": {"notes": ["Optical vibrations at Γ in cm⁻¹, each with the element that has the largest share of its kinetic energy: 183 (×3, 95% Zn), 184 (×3, 56% Zn), 210 (×3, 79% Cr), 310 (×2, 97% Cr), 365 (×3, 71% Cr), 434 (×3, 100% O), 452 (93% Cr), 456 (×2, 100% O), 467 (×3, 79% O), 494 (×3, 66% O), 497 (×2, 97% O), 513 (×3, 96% O), 612 (×3, 99% O), 619 (×3, 78% O), 668 (93% O), 698 (100% O). In a polar crystal these are the transverse frequencies.", "Each element's frequency in cm⁻¹, if one of its atoms moved in every primitive cell, all in step, with the other atoms held, as a root mean square over sites and directions: Zn 210, Cr 350 and O 510. The root mean square of all the frequencies at Γ, with the three acoustic ones as zero, is 436 cm⁻¹."]}, "run_times": {"this_calculation": ["VASP, SCAN forces in one displaced cell for Γ phonons, 14 runs (28 atoms, 36 k-points, spin-polarised): 10 to 25 min each on 16 vCPUs, summing to 4.1 h."]}}